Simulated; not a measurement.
{"formula": "Bi4Ti3O12", "space_group": "Pc", "property": "Seebeck coefficient against doping and temperature", "of": {"carriers": "electrons"}, "method": {"name": "Boltzmann equation at a constant relaxation time, on HSE06's bands with spin–orbit coupling, as our own script fitted them to its levels and r²SCAN's", "program": "The DFT code and BoltzTraP2 26.3.1"}, "notes": ["BoltzTraP2 interpolated the bands from 210 k-points that symmetry leaves distinct, and misses further points near the edges by about 2 meV.", "Each mass is that of one parabolic band with as many electrons and the same conductivity or Seebeck coefficient.", "While one sign of carrier conducts, the coefficient depends on how the relaxation time changes with energy, and not on its length. The second set of values has scattering in proportion to the density of states, which in doped crystals missed measurements by more, nearly always falling short, and sometimes had the wrong sign.", "The highest power factor is sought among the dopings of 10¹⁷ to 10²¹ per cm³ that give the coefficient the carriers' own sign, and leave the Fermi level within 0.5 eV of the gap.", "Doping only moves the Fermi level in the static crystal's bands, which is crude at 10²¹ per cm³. Phonon drag and polarons are left out, and whether the crystal can be so doped or so heated isn't calculated.", "The remaining notes are on the crystal's structure and ground state.", "With spin–orbit coupling a gap in r²SCAN is usually too narrow, so it needn't be nearer the real one than the gap without."], "caution": "Some of these results are doubtful; see the notes after them.", "values": {"net_doping_per_cm3": [1e+18, 1e+19, 1e+20, 1e+21], "seebeck_coefficient_microvolt_per_K": {"300 K": [-490, -292, -112, -23], "600 K": [-565, -367, -174, -47], "900 K": [-610, -412, -218, -71]}, "seebeck_coefficient_with_scattering_by_density_of_states_microvolt_per_K": {"300 K": [-474, -276, -103, 16], "600 K": [-542, -344, -149, 26], "900 K": [-572, -374, -174, 13]}, "seebeck_coefficient_by_axis_microvolt_per_K": {"best conducting": {"300 K": [-487, -289, -122, -21], "600 K": [-575, -377, -182, -41], "900 K": [-616, -418, -221, -64]}, "second": {"300 K": [-501, -303, -104, -26], "600 K": [-557, -359, -167, -53], "900 K": [-606, -408, -215, -80]}, "third": {"300 K": [-416, -219, -68, -19], "600 K": [-510, -314, -146, -45], "900 K": [-578, -382, -201, -81]}}, "conductivity_over_relaxation_time_1e18_per_ohm_m_s": {"300 K": [0.025, 0.25, 2.5, 20], "600 K": [0.025, 0.25, 2.6, 19], "900 K": [0.024, 0.24, 2.4, 16]}, "conductivity_over_relaxation_time_by_axis_1e18_per_ohm_m_s": {"best conducting": {"300 K": [0.036, 0.36, 3.8, 33], "600 K": [0.038, 0.38, 4.1, 30], "900 K": [0.038, 0.38, 3.9, 26]}, "second": {"300 K": [0.034, 0.34, 3.5, 26], "600 K": [0.035, 0.35, 3.4, 25], "900 K": [0.033, 0.33, 3.2, 22]}, "third": {"300 K": [0.004, 0.036, 0.19, 1.2], "600 K": [0.0024, 0.023, 0.18, 1.1], "900 K": [0.0019, 0.018, 0.16, 1.0]}}, "fermi_level_above_the_conduction_band_bottom_eV": {"300 K": [-0.09, -0.03, 0.07, 0.38], "600 K": [-0.22, -0.1, 0.05, 0.36], "900 K": [-0.38, -0.2, 0.0, 0.32]}, "conductivity_mass_in_electron_masses": {"300 K": [1.1, 1.1, 1.1, 1.4], "600 K": [1.1, 1.1, 1.1, 1.5], "900 K": [1.2, 1.2, 1.2, 1.7]}, "seebeck_mass_in_electron_masses": {"300 K": [0.97, 0.96, 0.89, 0.77], "600 K": [0.87, 0.86, 0.82, 0.78], "900 K": [0.82, 0.82, 0.8, 0.82]}, "highest_power_factor_over_relaxation_time_1e10_W_per_m_K2_s": {"300 K": 3.2, "600 K": 7.9, "900 K": 13}, "doping_at_that_power_factor_per_cm3": {"300 K": 7e+19, "600 K": 1e+20, "900 K": 2e+20}, "seebeck_coefficient_at_that_power_factor_microvolt_per_K": {"300 K": -138, "600 K": -150, "900 K": -158}, "gap_of_these_bands_eV": 3.41}, "structure": {"cell": {"a": 16.789, "b": 5.41, "c": 5.464, "beta": 99.33}, "sites": [["Bi", "2a", 0, 0.227, 0], ["Bi", "2a", 0.154, 0.2712, 0.5815], ["Bi", "2a", 0.4459, 0.2464, 0.7437], ["Bi", "2a", 0.7114, 0.25, 0.8803], ["Ti", "2a", 0.3225, 0.2508, 0.2317], ["Ti", "2a", 0.5814, 0.2524, 0.3573], ["Ti", "2a", 0.8346, 0.252, 0.49], ["O", "2a", 0.0782, 0.4896, 0.8176], ["O", "2a", 0.0784, 0.01, 0.3177], ["O", "2a", 0.2183, 0.3041, 0.1861], ["O", "2a", 0.3347, 0.0352, 0.5378], ["O", "2a", 0.3584, 0.4838, 1.0006], ["O", "2a", 0.4656, 0.1856, 0.348], ["O", "2a", 0.5661, 0.4633, 0.6677], ["O", "2a", 0.6004, 0.0267, 0.1244], ["O", "2a", 0.6983, 0.3229, 0.4671], ["O", "2a", 0.8001, 0.0282, 0.2177], ["O", "2a", 0.8276, 0.4515, 0.8026], ["O", "2a", 0.9397, 0.191, 0.5527]], "relaxed_in": "r²SCAN", "starting_structure": "a calculated one from the Materials Project"}, "ground_state": {"method": "r²SCAN", "program": "dft", "energy_above_hull_meV_per_atom": 0, "magnetic_order": "none"}, "notes_on_the_results": {"notes": ["The bands are r²SCAN's, corrected by a fit to HSE06's own levels at 46 k-points. Near the edges the fit misses a point that is left out of it by about 18 meV, on average.", "The bands have a gap of 3.41 eV, against a gap of 2.64 eV in r²SCAN with spin–orbit coupling.", "Within 0.3 eV of their bottom, the conduction bands have minima at a point near k = (0.17, 0, 0.03) (one valley, in one spin–orbit branch), at the zone-boundary point k = (0.5, 0, 0) (one valley, in one spin–orbit branch, 0.03 eV higher) and at Γ (one valley, 0.21 eV higher). Here k is in the reciprocal axes of the conventional cell. Near the conduction band's bottom the fit misses one of HSE06's own levels by 59 meV, so a valley there may be only the fit's, and the electrons' masses and coefficients may be well off. Valleys with a barrier of under 15 meV between them count as one. Where the coupling parts the spins, a valley that is named for a point may lie beside it.", "The values without an axis are for grains of all orientations side by side. In so low a symmetry the axes are the conductivity's principal ones, which are found anew at each doping and temperature. It can conduct under 5% as well along the third as it does at best, so the coefficient there is of little use.", "The remaining notes are on the crystal's structure and ground state.", "The ground state's band edges weren't searched for again with spin–orbit coupling, so its gap with that may be too wide.", "Without spin–orbit coupling, a wide gap in r²SCAN of an oxide of Bi is typically within about 10% of the measured edge of absorption."], "on_the_method": {"known_error": "In our only tests with gaps over 1 eV in r²SCAN, on three oxides and TiCoSb, whose gaps reach 2.2 eV, it fell short of all 14 measured coefficients, typically by a third."}}, "run_times": {"this_property": ["r²SCAN+SOC single point with band energies, 9 runs (38 atoms, 24 k-points): from 66 s (bands at 4 k-points) to 2.9 min (bands at 40 k-points) on 16 vCPUs (AMD EPYC), summing to 19 min.", "Gaussian-process model of a hybrid's correction to the bands, 4 runs: 2 to 5 s each on 4 vCPUs (Intel Xeon), summing to 12 s.", "HSE06+SOC single point with band energies, 7 runs (38 atoms, 9 k-points, bands at 6 k-points, light settings): 7.0 to 8.8 min each on 32 vCPUs (AMD EPYC), summing to 54 min.", "BoltzTraP2, band interpolation and Boltzmann transport (38 atoms, 50 bands, 210 irreducible k-points): 14 s on 4 vCPUs (Intel Xeon).", "BoltzTraP2, band interpolation and search for valleys (38 atoms, 50 bands, 210 irreducible k-points): 5 s on 4 vCPUs (Intel Xeon).", "Together these used 34 vCPU-hours."]}}